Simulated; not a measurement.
{"formula": "TiNi4Si2", "space_group": "P4_2/mnm", "property": "orbital make-up of the electronic states", "method": {"name": "r²SCAN, with Löwdin's projections of the states", "program": "our DFT code", "known_error": "In our tests on 61 crystals, our DFT code and VASP agreed within 0.05 eV on a centre and 1 point on a share nine times in ten, but another choice of orbitals often changes a share by 10 to 60% of itself, and typically moves a centre by 0.1 eV, or by 0.3 for an early metal's d and 0.7 for a metal's p."}, "notes": ["Our DFT code projects the states on free atoms' orbitals, made orthogonal by Löwdin's method, and our own script averages over energy, so counts and shares are approximate.", "A shell's centre is the mean energy of the middle 80% of its filled states, over all its element's atoms, and its marks are the means around their 10% and 90% points. Its count includes its share of the bonds, so a formally empty shell has one too.", "Energies are from the Fermi level, and states are counted down to −12 eV, or −17 for Ti 3d and Si 3p. A shell may have gaps between its marks, so its centre is a mean and needn't be a level. Weight in a distant band can pull a mark far out, and the centre too.", "Densities of states are of both spins, and are converged to about 5%, except beside narrow peaks and in dips. Those at the Fermi level are averaged over about 0.1 eV, so beside a steep edge they take in its tail.", "The rest of the states lies in shells that aren't named, such as most elements' outer s, or in no orbital, as between the atoms. Most metals' empty p shells aren't projected on, so their neighbours' counts and shares take in part of that weight."], "caution": "The crystal's structure or ground state is in some doubt; see the notes after the results.", "values": {"filled_shells": {"Ti 3d": {"electrons_per_atom": 2.9, "centre_eV": -1.91, "lower_mark_eV": -5.6, "upper_mark_eV": -0.2}, "Ni 3d": {"electrons_per_atom": 8.9, "centre_eV": -2.35, "lower_mark_eV": -4.3, "upper_mark_eV": -0.8}, "Si 3p": {"electrons_per_atom": 3.2, "centre_eV": -4.29, "lower_mark_eV": -6.5, "upper_mark_eV": -1.3}}, "states_at_the_fermi_level_per_eV_per_atom": 0.66, "mean_states_per_eV_per_atom_in_ranges_from_the_fermi_level": {"−1.5 to 0 eV": 1.2, "−0.3 to 0 eV": 0.81, "0 to 0.3 eV": 0.7, "0 to 1.5 eV": 0.56}, "shares_at_the_fermi_level_percent": {"Ni 3d": 53, "Ti 3d": 28, "Si 3p": 13, "the rest": 7}, "states_at_the_fermi_level_per_eV_per_atom_of_its_element": {"Ti 3d": 1.28, "Ni 3d": 0.61, "Si 3p": 0.3}}, "structure": {"cell": {"a": 6.771, "c": 3.637}, "sites": [["Ti", "2a", 0, 0, 0], ["Ni", "8i", 0.1579, 0.5899, 0], ["Si", "4f", 0.2809, 0.2809, 0]], "relaxed_in": "r²SCAN", "starting_structure": "a calculated one from the Alexandria database"}, "ground_state": {"method": "r²SCAN", "program": "our DFT code", "energy_above_hull_meV_per_atom": 109, "magnetic_order": "antiferromagnetic"}, "notes_on_the_results": {"notes": ["Within 1.5 eV of the Fermi level the density of states, per eV and atom and averaged over about 0.1 eV, is highest (1.79) at −1.05 eV. It stays above half of that from −1.73 to −0.63 eV, which reaches beyond those 1.5 eV. Within 1.5 eV of the Fermi level it is lowest (0.33) at +0.80 eV.", "The remaining notes are on the crystal's structure and ground state.", "DFT often gives a metal weak moments that the real one lacks, so this one's may not be real."]}, "run_times": {"this_property": ["Our DFT code, r²SCAN single point with density of states (28 atoms, 6×6×6 k-mesh, 10×10×10 k-mesh for the density of states, spin-polarised): 11 min on 16 vCPUs (Intel Xeon)."]}}